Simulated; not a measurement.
{"formula": "Ac3Al5SnO14", "space_group": "P321", "property": "spin–orbit splittings at the band edges", "method": {"name": "r²SCAN with spin–orbit coupling", "program": "dft", "known_error": "In our tests on 11 semiconductors with no atom heavier than tellurium, r²SCAN's split-off energies were typically 5% under the measured ones (in Carrier and Wei, arXiv:cond-mat/0403409), while its gaps are usually too narrow, and its spin splittings have had only one test against measurement (Sakano et al., arXiv:1205.3005)."}, "notes": ["The bands, and so the gap, were made self-consistent with spin–orbit coupling, with no atom moved.", "Coordinates of k are in the reciprocal axes of the conventional cell.", "The remaining notes are on the crystal's structure and ground state.", "The gap in r²SCAN is typically 20 to 30% too narrow, by our tests."], "values": {"r²SCAN_gap_without_the_coupling_eV": 4.54, "r²SCAN_gap_with_the_coupling_eV": 4.51, "valence_top_at": "near k = (0, 0, 0.39)", "conduction_bottom_at": "Γ", "valence_spin_splitting_meV": 38, "valence_spin_splitting_coefficient_α_eV_Å": 0.17, "conduction_spin_splitting_meV": 0, "conduction_spin_splitting_coefficient_α_eV_Å": "under 0.05"}, "structure": {"cell": {"a": 8.341, "c": 5.1}, "sites": [["Al", "2d", "1/3", "2/3", 0.0263], ["Al", "3e", 0.2518, 0, 0], ["Ac", "3f", 0.5725, 0, 0.5], ["Sn", "1b", 0, 0, 0.5], ["O", "2d", "1/3", "2/3", 0.6861], ["O", "6g", 0.0995, 0.8717, 0.7421], ["O", "6g", 0.1577, 0.4606, 0.1665]], "relaxed_in": "r²SCAN", "starting_structure": "a guess, made by putting other elements into another crystal's structure, and relaxing or resizing it with learned potentials"}, "ground_state": {"method": "r²SCAN", "program": "dft", "energy_above_hull_meV_per_atom": 0, "magnetic_order": "none"}, "notes_on_the_results": {"notes": ["Without the coupling, neither edge is a threefold level that lies clear of the other bands, so no split-off energy is given.", "Spins at the valence edge: the band's two branches lie 38 meV apart. The edge lies 0.141 Å⁻¹ from A, where time reversal makes them meet, and 15 meV higher than the band there. Near A they part by 2αk, with a linear coefficient α of 0.17 eV Å along [0 0 1] and next to nothing across it. The spins keep mostly to one axis, along [0 0 1]. Their component along it makes up 100% of their squared length, with each direction of k weighted by its splitting squared. Rashba's pattern makes up 0% of the spins' squared length, with the same weights.", "Spins at the conduction edge: the band's two branches lie within 1 meV of each other. Near Γ they have no splitting that is linear in k, or one with a coefficient under 0.05 eV Å. The fit gives about 0.011, which is too small to be resolved here."]}, "run_times": {"this_property": ["r²SCAN+SOC single point with band energies (23 atoms, 36 k-points, with a search for the band edges over many further k-points): 3.6 min on 16 vCPUs (AMD EPYC)."]}}